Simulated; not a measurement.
{"formula": "PdIrF6", "space_group": "P-31c", "property": "Bader charges", "method": {"name": "r²SCAN, with Bader's analysis of the density", "program": "our DFT code", "known_error": "In our tests on over 100 crystals, our DFT code's and VASP's mean charges of an element differed by 0.01 e in the median, and by about 0.3 e at most, in perchlorates, where our DFT code's match a calculation with all the electrons."}, "notes": ["A Bader charge is not an oxidation state: in a salt it's usually smaller, and in an alloy it also counts how the atoms share the space.", "Our own script averages the atoms' charges, and gives any maximum of the density on a bond between two like atoms of a non-metal or metalloid to those atoms.", "The values leave out spin–orbit coupling.", "The remaining notes are on the crystal's structure and ground state.", "The ground state's band edges weren't searched for again with spin–orbit coupling, so its gap with that may be too wide. The ground state's two gaps alone don't show whether spin–orbit coupling has inverted the bands.", "With spin–orbit coupling a gap in r²SCAN is usually too narrow, unless the bands are inverted, so it needn't be nearer the real one than the gap without.", "The magnetic orders were compared without spin–orbit coupling, which is strong on Ir, and can change which is lowest.", "r²SCAN can choose the wrong magnetic order, or give one to a crystal that really has none."], "caution": "The crystal's structure or ground state is in some doubt; see the notes after the results.", "structure": {"cell": {"a": 4.992, "c": 9.583}, "sites": [["Pd", "2c", "1/3", "2/3", 0.25], ["Ir", "2b", 0, 0, 0], ["F", "12i", 0.0177, 0.3242, 0.6184]], "relaxed_in": "r²SCAN", "starting_structure": "a calculated one from the Alexandria database"}, "values": {"mean_charges_e": {"Pd": 1.36, "Ir": 2.2, "F": -0.59}, "mean_basin_volumes_Å3": {"Pd": 14.8, "Ir": 12.0, "F": 12.8}}, "ground_state": {"method": "r²SCAN", "program": "our DFT code", "energy_above_hull_meV_per_atom": 5, "magnetic_order": "antiferromagnetic", "kind_of_order_is_decided_in_this_method": false}, "notes_on_the_results": {"notes": ["The remaining notes are on the crystal's structure and ground state.", "The crystal lies 5 meV per atom above another structure of this formula, one from OQMD in space group R-3.", "The magnetic order is undecided, since a last start reached a state below the one that is given, and no other orders were tried there.", "Relaxed from the opposed order's symmetrised structure, with the net moment held at 6 μB in the primitive cell, the crystal reaches a state with parallel spins that lies 6.0 meV per Pd or Ir atom below the state that is given, with a gap of about 0.5 eV.", "In its magnetic order, a distortion strains the crystal by up to 0.6% and shifts atoms by up to 0.03 Å, which is averaged out in the structure that is given.", "Without a U, the gap in r²SCAN of a compound with moments on an open d shell can be several times too narrow."]}, "run_times": {"this_property": ["Our DFT code, r²SCAN single point with Bader charges (32 atoms, 90 k-points, spin-polarised): 85 s on 16 vCPUs (AMD EPYC)."]}}